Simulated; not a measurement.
{"formula": "Fe2ScO2(BO3)", "space_group": "Pbam", "property": "electric field gradients and quadrupole couplings", "method": {"name": "r²SCAN+U (U = 2.5 eV on Fe)", "program": "dft", "known_error": "In our tests on 74 crystals, none a known magnet or with a U, 83 quadrupole couplings lay typically 10% from the measured ones, but small ones can be far off, and in four salts with nearly degenerate d orbitals Fe's Mössbauer splittings were mostly 1.6 to 3 times too large."}, "notes": ["The gradients are for atoms at rest. Vzz is the tensor's principal value of largest size. A coupling is the size of eQVzz/h, for the isotope's tabulated quadrupole moment Q (Stone, IAEA, INDC(NDS)-0833, 2021). A site's number counts its element's sites in the structure's order.", "The gradients are those of the magnetic state, whose order, uneven filling of the orbitals or slight distortion can give a site a gradient or an asymmetry that the structure's symmetry forbids. Where it makes a site's atoms differ, the largest is given. An NQR line leaves out the hyperfine field of that order, which would split it.", "The remaining notes are on the crystal's structure and ground state.", "In our tests on oxides, the gap in r²SCAN with a U missed measured ones by 0.5 eV on average, and was about as often too wide as too narrow.", "r²SCAN+U can choose the wrong magnetic order, or give one to a crystal that really has none."], "caution": "Some of these results are doubtful; see the notes after them.", "structure": {"cell": {"a": 9.57, "b": 12.503, "c": 3.162}, "sites": [["Fe", "2a", 0, 0, 0], ["Fe", "2d", 0, 0.5, 0.5], ["Fe", "4g", 0.001, 0.2772, 0], ["Sc", "4h", 0.2423, 0.116, 0.5], ["B", "4h", 0.23, 0.8631, 0.5], ["O", "4g", 0.1047, 0.1415, 0], ["O", "4g", 0.114, 0.5828, 0], ["O", "4h", 0.1257, 0.3618, 0.5], ["O", "4h", 0.1577, 0.7676, 0.5], ["O", "4h", 0.1567, 0.9583, 0.5]], "relaxed_in": "r²SCAN+U (U = 2.5 eV on Fe)", "starting_structure": "a calculated one from the Materials Project"}, "values": {"sites": {"Fe1": {"Vzz_1e21_V_per_m2": 13.2, "asymmetry": 0.11}, "Fe2": {"Vzz_1e21_V_per_m2": 14.5, "asymmetry": 0.83}, "Fe3": {"Vzz_1e21_V_per_m2": 11.8, "asymmetry": 0.08}, "Sc": {"Vzz_1e21_V_per_m2": 2.83, "asymmetry": 0.63, "isotope": "45Sc", "quadrupole_coupling_size_MHz": 15.1, "highest_NQR_line_MHz": 3.1}, "B": {"Vzz_1e21_V_per_m2": 2.67, "asymmetry": 0.04, "Vzz_axis": "along c", "isotope": "11B", "quadrupole_coupling_size_MHz": 2.62, "highest_NQR_line_MHz": 1.31}, "O1": {"Vzz_1e21_V_per_m2": 2.49, "asymmetry": 0.44, "isotope": "17O", "quadrupole_coupling_size_MHz": 1.54, "highest_NQR_line_MHz": 0.447}, "O2": {"Vzz_1e21_V_per_m2": 1.39, "asymmetry": 0.86, "isotope": "17O", "quadrupole_coupling_size_MHz": 0.858, "highest_NQR_line_MHz": 0.232}, "O3": {"Vzz_1e21_V_per_m2": 5.39, "asymmetry": 0.64, "isotope": "17O", "quadrupole_coupling_size_MHz": 3.34, "highest_NQR_line_MHz": 0.937}, "O4": {"Vzz_1e21_V_per_m2": 5.47, "asymmetry": 0.97, "isotope": "17O", "quadrupole_coupling_size_MHz": 3.38, "highest_NQR_line_MHz": 0.899}, "O5": {"Vzz_1e21_V_per_m2": 5.58, "asymmetry": 0.94, "isotope": "17O", "quadrupole_coupling_size_MHz": 3.45, "highest_NQR_line_MHz": 0.921}}}, "ground_state": {"method": "r²SCAN+U", "program": "dft", "energy_above_hull_meV_per_atom": 0, "magnetic_order": "ferrimagnetic", "kind_of_order_is_decided_in_this_method": false}, "notes_on_the_results": {"notes": ["By Löwdin's projections, B's p orbital along the axis of Vzz holds 0.54 electrons, and the two across it 0.64 each on average. These counts move charge from anions to cations, so they compare only between sites with like neighbours, and to about 0.03 electron. In our tests an imbalance of under 0.2 electron followed the gradient poorly.", "Where the asymmetry is near 1, Vzz's sign and axis say little.", "The remaining notes are on the crystal's structure and ground state.", "The lowest calculated mixture of competing phases rests on the fitted energy of Fe, with which that metal's compounds are usually off by 0.1 eV for each of its atoms, and seldom by over 0.3. Alloys and other metal-rich compounds of Fe are left out in r²SCAN+U, and one of them might lower the mixture.", "The magnetic order is undecided, since the lowest states are too close to rank with confidence.", "The electrons with a U may settle in several states, and this is the lowest that a search found in this cell."]}, "run_times": {"this_property": ["r²SCAN+U single point with electric field gradients (36 atoms, 108 k-points, spin-polarised): 63 s on 16 vCPUs (AMD EPYC).", "r²SCAN+U single point (36 atoms, 108 k-points, spin-polarised): 80 s on 16 vCPUs (AMD EPYC).", "Together these used 38 vCPU-minutes."]}}